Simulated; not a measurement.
{"series": "A metal's adatom takes a ligand from the terrace and desorbs (the metal and its face: Ta on Ta(110); the element that it takes: F; its other ligands, which are O atoms: 1; the atoms of that element on the cell's terrace: 9)", "what_changes": "the atoms of that element that it already has", "about": "These values are gathered from the members' own records, and the series may have further members that aren't given here. A pair of members is compared in the methods that have both. The methods disagree on it if two put it in opposite orders, each by more than any stated margin, and it's otherwise too close to tell if one is within that margin. Signs are counted likewise. A percentage is null where the mean size is within the margin. Agreement between methods doesn't show that they're right.", "quantities": [{"quantity": "the barrier to the ligand's uptake, from the lowest earlier minimum, in eV", "methods_and_checks": ["Plane-wave PAW DFT on slabs in the DFT code, with no zero-point terms. A learned potential proposed the structures, r²SCAN+rVV10 converged them, and any other method is a single point on those. This sort of step hasn't been checked against measurements. In a related check of 14 measured bonds of H, O, Cl and I atoms to metals, r²SCAN+rVV10 overbound by a mean 12% (28% in the four with a halogen), where RPBE erred by 5%. RPBE has no dispersion term, so can put a state that dispersion binds, as it does a large adsorbed molecule, far too high. The methods' agreement is therefore also counted without it. Each member's path starts from just one arrangement. So a difference of several tenths of an eV, or as much as a barrier itself, may only reflect the side from which the ligand comes, or a missed path."], "members": [{"member": "0", "note": "Its path ends 0.58 eV above the lowest adsorbed product found.", "r²SCAN+rVV10": 0.6, "rev-vdW-DF2": 0.43, "RPBE": 0.24}, {"member": "1", "note": "Its own record lists a doubt. Its path ends 0.50 eV above the lowest adsorbed product found.", "r²SCAN+rVV10": 0.91, "rev-vdW-DF2": 0.8, "RPBE": 0.88}, {"member": "2", "note": "Its own record lists a doubt. It counts from a form of the surface 0.43 eV below the prepared one.", "r²SCAN+rVV10": 0.78, "rev-vdW-DF2": 0.64, "RPBE": 0.61}], "agreement": {"margin": 0.03, "all methods but RPBE": {"on_each_member's_sign": {"agree": 3, "disagree": 0}, "on_each_pair's_order": {"agree": 3, "disagree": 0}}, "all methods": {"on_each_member's_sign": {"agree": 3, "disagree": 0}, "on_each_pair's_order": {"agree": 3, "disagree": 0}}, "rev-vdW-DF2 against r²SCAN+rVV10": {"on_each_member's_sign": {"agree": 3, "disagree": 0}, "on_each_pair's_order": {"agree": 3, "disagree": 0}, "mean_difference": -0.14, "mean_absolute_difference_as_percent_of_the_mean_size": 18.3, "mean_absolute_difference_in_changes_between_members_as_percent_of_their_mean_size": 19.4}, "RPBE against r²SCAN+rVV10": {"on_each_member's_sign": {"agree": 3, "disagree": 0}, "on_each_pair's_order": {"agree": 3, "disagree": 0}, "mean_difference": -0.187, "mean_absolute_difference_as_percent_of_the_mean_size": 24.5, "mean_absolute_difference_in_changes_between_members_as_percent_of_their_mean_size": 106.5}}}, {"quantity": "the reaction energy of the ligand's uptake, to the lowest adsorbed product found, in eV", "methods_and_checks": ["Plane-wave PAW DFT on slabs in the DFT code, with no zero-point terms. A learned potential proposed the structures, r²SCAN+rVV10 converged them, and any other method is a single point on those. This sort of step hasn't been checked against measurements. In a related check of 14 measured bonds of H, O, Cl and I atoms to metals, r²SCAN+rVV10 overbound by a mean 12% (28% in the four with a halogen), where RPBE erred by 5%. RPBE has no dispersion term, so can put a state that dispersion binds, as it does a large adsorbed molecule, far too high. The methods' agreement is therefore also counted without it."], "members": [{"member": "0", "r²SCAN+rVV10": -0.42, "rev-vdW-DF2": -0.53, "RPBE": -0.89}, {"member": "1", "note": "Its own record lists a doubt.", "r²SCAN+rVV10": 0.22, "rev-vdW-DF2": 0.1, "RPBE": 0.01}, {"member": "2", "note": "Its own record lists a doubt. It counts from a form of the surface 0.43 eV below the prepared one.", "r²SCAN+rVV10": 0.17, "rev-vdW-DF2": 0.08, "RPBE": 0.12}], "agreement": {"margin": 0.03, "all methods but RPBE": {"on_each_member's_sign": {"agree": 3, "disagree": 0}, "on_each_pair's_order": {"agree": 2, "disagree": 0, "too_close_to_tell": 1}}, "all methods": {"on_each_member's_sign": {"agree": 2, "disagree": 0, "too_close_to_tell": 1}, "on_each_pair's_order": {"agree": 2, "disagree": 1}}, "rev-vdW-DF2 against r²SCAN+rVV10": {"on_each_member's_sign": {"agree": 3, "disagree": 0}, "on_each_pair's_order": {"agree": 2, "disagree": 0, "too_close_to_tell": 1}, "mean_difference": -0.107, "mean_absolute_difference_as_percent_of_the_mean_size": 39.5, "mean_absolute_difference_in_changes_between_members_as_percent_of_their_mean_size": 4.7}, "RPBE against r²SCAN+rVV10": {"on_each_member's_sign": {"agree": 2, "disagree": 0, "too_close_to_tell": 1}, "on_each_pair's_order": {"agree": 2, "disagree": 1}, "mean_difference": -0.243, "mean_absolute_difference_as_percent_of_the_mean_size": 90.1, "mean_absolute_difference_in_changes_between_members_as_percent_of_their_mean_size": 65.6}}}, {"quantity": "the desorption energy of the lowest adsorbed product found, in eV", "methods_and_checks": ["Plane-wave PAW DFT on slabs in the DFT code, with no zero-point terms. A learned potential proposed the structures, r²SCAN+rVV10 converged them, and any other method is a single point on those. This sort of step hasn't been checked against measurements. In a related check of 14 measured bonds of H, O, Cl and I atoms to metals, r²SCAN+rVV10 overbound by a mean 12% (28% in the four with a halogen), where RPBE erred by 5%. RPBE has no dispersion term, so can put a state that dispersion binds, as it does a large adsorbed molecule, far too high. The methods' agreement is therefore also counted without it."], "members": [{"member": "0", "r²SCAN+rVV10": 5.86, "rev-vdW-DF2": 5.36, "RPBE": 4.49}, {"member": "1", "note": "Its own record lists a doubt.", "r²SCAN+rVV10": 4.64, "rev-vdW-DF2": 4.13, "RPBE": 3.06}, {"member": "2", "note": "Its own record lists a doubt.", "r²SCAN+rVV10": 3.61, "rev-vdW-DF2": 2.97, "RPBE": 1.64}], "agreement": {"margin": 0.03, "all methods but RPBE": {"on_each_member's_sign": {"agree": 3, "disagree": 0}, "on_each_pair's_order": {"agree": 3, "disagree": 0}}, "all methods": {"on_each_member's_sign": {"agree": 3, "disagree": 0}, "on_each_pair's_order": {"agree": 3, "disagree": 0}}, "rev-vdW-DF2 against r²SCAN+rVV10": {"on_each_member's_sign": {"agree": 3, "disagree": 0}, "on_each_pair's_order": {"agree": 3, "disagree": 0}, "mean_difference": -0.55, "mean_absolute_difference_as_percent_of_the_mean_size": 11.7, "mean_absolute_difference_in_changes_between_members_as_percent_of_their_mean_size": 6.2}, "RPBE against r²SCAN+rVV10": {"on_each_member's_sign": {"agree": 3, "disagree": 0}, "on_each_pair's_order": {"agree": 3, "disagree": 0}, "mean_difference": -1.64, "mean_absolute_difference_as_percent_of_the_mean_size": 34.9, "mean_absolute_difference_in_changes_between_members_as_percent_of_their_mean_size": 26.7}}}, {"quantity": "the reaction energy, to the product in the gas, in eV", "methods_and_checks": ["Plane-wave PAW DFT on slabs in the DFT code, with no zero-point terms. A learned potential proposed the structures, r²SCAN+rVV10 converged them, and any other method is a single point on those. This sort of step hasn't been checked against measurements. In a related check of 14 measured bonds of H, O, Cl and I atoms to metals, r²SCAN+rVV10 overbound by a mean 12% (28% in the four with a halogen), where RPBE erred by 5%. RPBE has no dispersion term, so can put a state that dispersion binds, as it does a large adsorbed molecule, far too high. The methods' agreement is therefore also counted without it."], "members": [{"member": "0", "r²SCAN+rVV10": 5.44, "rev-vdW-DF2": 4.83, "RPBE": 3.59}, {"member": "1", "note": "Its own record lists a doubt.", "r²SCAN+rVV10": 4.86, "rev-vdW-DF2": 4.23, "RPBE": 3.07}, {"member": "2", "note": "Its own record lists a doubt. It counts from a form of the surface 0.43 eV below the prepared one.", "r²SCAN+rVV10": 3.79, "rev-vdW-DF2": 3.04, "RPBE": 1.75}], "agreement": {"margin": 0.03, "all methods but RPBE": {"on_each_member's_sign": {"agree": 3, "disagree": 0}, "on_each_pair's_order": {"agree": 3, "disagree": 0}}, "all methods": {"on_each_member's_sign": {"agree": 3, "disagree": 0}, "on_each_pair's_order": {"agree": 3, "disagree": 0}}, "rev-vdW-DF2 against r²SCAN+rVV10": {"on_each_member's_sign": {"agree": 3, "disagree": 0}, "on_each_pair's_order": {"agree": 3, "disagree": 0}, "mean_difference": -0.663, "mean_absolute_difference_as_percent_of_the_mean_size": 14.1, "mean_absolute_difference_in_changes_between_members_as_percent_of_their_mean_size": 8.5}, "RPBE against r²SCAN+rVV10": {"on_each_member's_sign": {"agree": 3, "disagree": 0}, "on_each_pair's_order": {"agree": 3, "disagree": 0}, "mean_difference": -1.89, "mean_absolute_difference_as_percent_of_the_mean_size": 40.3, "mean_absolute_difference_in_changes_between_members_as_percent_of_their_mean_size": 15.2}}}]}